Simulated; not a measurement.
{"formula": "Gd3Mg3CuIn2", "space_group": "P-62m", "property": "electric field gradients and quadrupole couplings", "method": {"name": "r²SCAN", "program": "dft", "known_error": "In our tests on 74 crystals, none a known magnet or with a U, 83 quadrupole couplings lay typically 10% from the measured ones, but small ones can be far off, and in four salts with nearly degenerate d orbitals Fe's Mössbauer splittings were mostly 1.6 to 3 times too large."}, "notes": ["The gradients are for atoms at rest. Vzz is the tensor's principal value of largest size. A coupling is the size of eQVzz/h, for the isotope's tabulated quadrupole moment Q (Stone, IAEA, INDC(NDS)-0833, 2021).", "Spin–orbit coupling is left out, which can move the gradients at and beside Gd and In. In our tests it moved some heavy elements' by next to nothing, and Bi's in Bi₂Se₃ by over half.", "The gradient at Gd is less sure than the known error says: in our tests on three metals, Gd's was 0.4 to 1.6 times the measured one.", "The remaining notes are on the crystal's structure and ground state.", "r²SCAN can choose the wrong magnetic order in a metal."], "caution": "Some of these results are doubtful; see the notes after them.", "structure": {"cell": {"a": 7.509, "c": 4.532}, "sites": [["Gd", "3f", 0.4046, 0, 0], ["Mg", "3g", 0.7669, 0, 0.5], ["Cu", "1a", 0, 0, 0], ["In", "2d", "1/3", "2/3", 0.5]], "relaxed_in": "r²SCAN", "starting_structure": "a calculated one from the Open Quantum Materials Database"}, "values": {"sites": {"Gd": {"Vzz_1e21_V_per_m2": -8.98, "asymmetry": 0.86, "isotope": "155Gd", "quadrupole_coupling_size_MHz": 276, "highest_NQR_line_MHz": 154}, "Mg": {"Vzz_1e21_V_per_m2": 0.12, "asymmetry": 0.39, "isotope": "25Mg", "quadrupole_coupling_size_MHz": 0.556, "highest_NQR_line_MHz": 0.162}, "Cu": {"Vzz_1e21_V_per_m2": -0.35, "asymmetry": 0.6, "Vzz_axis": "along c", "isotope": "63Cu", "quadrupole_coupling_size_MHz": 1.89, "highest_NQR_line_MHz": 1.0}, "In": {"Vzz_1e21_V_per_m2": -10.2, "asymmetry": 0.1, "isotope": "115In", "quadrupole_coupling_size_MHz": 190, "highest_NQR_line_MHz": 31.7}}}, "ground_state": {"method": "r²SCAN", "program": "dft", "energy_above_hull_meV_per_atom": 4, "magnetic_order": "antiferromagnetic"}, "notes_on_the_results": {"notes": ["At Cu, a coarser mesh of k-points changes the gradient by 12%.", "By Löwdin's projections, Cu's d orbitals hold 9.78 electrons, and dxy + dx²−y² − (dxz + dyz)/2 − dz² is −0.02, with z along the axis of Vzz. These counts move charge from anions to cations, so they compare only between sites with like neighbours, and to about 0.03 electron. A positive imbalance makes Vzz more positive, but uneven p orbitals, which aren't counted, often outweigh it.", "At Gd, Mg and In, a coarser mesh of k-points may change the gradient by up to a quarter, or by 0.04 × 10²¹ V/m² where it is small.", "The gradients are those of the magnetic state, whose order, uneven filling of the orbitals or slight distortion can give a site a gradient or an asymmetry that the structure's symmetry forbids. Where it makes a site's atoms differ, the largest is given. Vzz runs from +0.05 to +0.12 at Mg and from −10.2 to −9.1 at In. An NQR line leaves out the hyperfine field of that order, which would split it.", "Where the asymmetry is near 1, Vzz's sign and axis say little."]}, "run_times": {"this_property": ["r²SCAN single point with electric field gradients, 2 runs (18 atoms, spin-polarised): 2.1 min (240 k-points) and 6.1 min (576 k-points) on 16 vCPUs (Intel Xeon).", "r²SCAN single point (18 atoms, 288 k-points, spin-polarised): 4.3 min on 16 vCPUs (Intel Xeon).", "Together these used 3.3 vCPU-hours."]}}